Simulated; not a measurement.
{"title": "A matched pair for the selective deposition of HfO₂: HfCl₄, with aniline as the inhibitor, on Cu(111) and on crystalline HfO₂", "precursor": "HfCl₄ [hafnium tetrachloride]", "inhibitor": "aniline", "co-reactant": "H₂O [water]", "series": ["Selective deposition: HfCl₄ [hafnium tetrachloride], after aniline, on two surfaces. The first is bare Cu(111), and the second is each member in turn"], "method": "Plane-wave PAW DFT, on periodic slabs. Learned potentials quenched any glass and proposed the poses and paths, and r²SCAN+rVV10 refined the lowest, so it gives the structures, bond lengths and charges. The other functionals' energies are single points on those structures, with hybrids only where the slab has a gap. A lower pose or path may exist, and only a few sorts of first reaction were searched. On a layer those were up to three sorts at what is left of the surface, and one attack on the inhibitor.", "known_errors": "Such calculations failed our test of whether they predict a measured selectivity. A kinetic rule, which we fixed beforehand, turned their energies into a call of growth on one surface, on the other, or with no selectivity. It was right for 22 of 50 published cases (44%), where always saying “no selectivity” is right for 25. Of the 25 selective cases it got 6 and had 3 backwards, and it called 9 of the other 25 selective. Where all the functionals agreed it was right for 19 of 38. On 24 further cases it got 11, as does that same guess. This tests the slabs, the energies and that rule together, and says nothing of any one energy's accuracy. The simpler comparisons of rates that are given here weren't tested themselves, and neither they nor the methods' agreement should be read as a forecast of whether or where a film grows. Each surface is one small, ideal patch, which is taken to stay as it is. A rate is that of the most reactive site that was found, however scarce, so a face with few such sites can seem as reactive as one with many. Steps, grain boundaries, dirt, later reactions, the precursor's decomposition in the gas and the growth of nuclei are left out, so a ratio of first steps' rates isn't a film's selectivity. This method's transition states missed our check against measurements: r²SCAN+rVV10 put 18 of 19, mostly of small molecules on silicon and metals, lower against the gas than experiments do, and was off by 0.38 eV on average (76% of their mean size, or 3.7 decades in a rate at 250 °C), and rev-vdW-DF2 by 0.30 eV (59%). A second check judged r²SCAN+rVV10's mean errors by pass marks that we fixed beforehand. Its measurements are mostly of small molecules, and its desorptions mostly of weakly bound ones, near 200 K. The 55 free-energy barriers to desorption from metals were 22% off, mostly too high, which passes, but is no better than guessing one value for all (rev-vdW-DF2 was 30% off, mostly too low, and misses). Without Au and Ag r²SCAN+rVV10's error is 32%, which would miss. The 31 on bare oxides and graphite were 18% off, which passes (rev-vdW-DF2 was 29% off, and misses). The 20 prefactors of desorption were 1.5 decades off, mostly too high, which only just passes, but is no better than guessing one value for all. The 16 free-energy barriers to a first reaction on metals were 26% off, mostly too low, which misses (rev-vdW-DF2 was 26% off, mostly too low, and misses). The 14 free-energy barriers to a layer's decomposition on metals were 51% off, mostly too high, which misses, and is no better than guessing one value for all (rev-vdW-DF2 was 50% off, and misses). The worst was four times too high, in a perfect layer that left its fragments no free site, and 3 more layers gave no value. The 10 chances that a precursor reacts at a collision were 4.2 decades off, too high in 8, which misses, and is no better than guessing one value for all (rev-vdW-DF2 was 4.0 decades off, too high in 8, and misses). About half of those references are our estimates from the dose that saturates a face, whereas the calculation is for its best site. The 12 chances that H₂ or CH₄ reacts at a collision with a metal were 1.6 decades off, too high in 12, which passes (rev-vdW-DF2 was 1.0 decades off, too high in 10, and passes). The 43 full layers' densities were 27% off, which misses. On metals the outcome was right for 42 of 43 molecules that react on heating, and 18 of 27 that leave whole, which misses. Another 5 of its slowest cases hadn't ended. No rate was checked for a precursor of Mo, Ru or Hf, on a native oxide, or for any precursor on a layer.", "definitions": "Energies are electronic ones, in eV, with no zero-point term. A binding energy, a top and a reaction energy count from the surface and the molecule apart, and are negative where they lie lower. A reaction's top is its highest saddle, or what stands in for one, and its products may lie higher still. Its barrier is that top above the whole molecule's bound state, as it's given. No barrier was searched between that state and the gas or a path's start, so the desorption barrier is taken as the binding's size. A reaction's values are those of the site where its path was followed, and its product may lie lower at another. A table of the fastest reaction's rates takes each method's own fastest at each temperature. But on a layer each reaction's way in from the gas was followed too, and gives the top where it's the harder step. A layer's loss counts from the intact layer, with any co-reactant apart. It's that of one of the better-held molecules, so a weaker one may go sooner, and the last ones later. A method that has no value for it is given r²SCAN+rVV10's in the fates. Those and the uptakes are a freshly dosed layer's, before any co-reactant. A star marks what is bound to the surface, and ·H a molecule or ligand that has taken up a hydrogen.", "rates": {"about": "Rates are by transition-state theory, from each named method's energies on r²SCAN+rVV10's structures, with a value for each temperature. The spread is the range of the methods' logarithms. rev-vdW-DF2 and optB88-vdW are close kin, so their agreement shows little. Gases are ideal, with their translation, rigid rotation, symmetry number and spin. Calculated vibrations are r²SCAN+rVV10's harmonic ones, of the whole molecule and of the surface's light atoms that it engages. A small imaginary one counts as real, and any under 50 cm⁻¹ is raised to that. Vibrations from the clean face are r²SCAN+rVV10's harmonic ones for the same sort of state without the inhibitor, so they leave out any entropy that crowding takes. Estimated vibrations come from a rule of ours, which turns a gas's rigid motions into soft vibrations and is fitted to calculated ones, so their prefactors are only typical ones. On 919 calculated states, most of them outside that fit, it misses the free energy's thermal part by 12% on average (about 13-fold in a rate at 280 °C), and by far more with bulky ligands, so it's shifted to match a like calculated state where there is one. Every site is taken to cover 0.2 nm², to match the calculated one, to ignore its neighbours and to trap each molecule that strikes it while it's empty. Desorption follows from that by detailed balance. “At once” marks a constant over kT/h, about 10¹³ s⁻¹, where this theory fails and no spread is given. A reaction's rate is how fast an unreacted site is converted for good, if that were its only reaction. A product can fall back until its by-product leaves, or until a further step uses it up, which is assumed to take a second. Only the time that a site spends unreacted is counted, so a rate can exceed that step's. A layer's group that leaves as a molecule counts as lost only once it's in the gas. An H atom that splits off an arriving molecule on a metal is assumed not to return. The rate includes the wait for a molecule, so it can't exceed the collisions, and methods that all reach that limit may still differ on the barrier. Tunnelling, other conformers and a weakly bound molecule's free gliding are left out, so the spread isn't the whole error. These are single steps on an ideal face, and not rates of growth.", "celsius": [150, 250, 350], "pressures_Pa": {"precursor": 10, "inhibitor": 100, "co-reactant": 100}}, "surfaces": {"Cu(111)": {"is": "bare Cu(111)", "work_function_eV": {"r²SCAN+rVV10": 4.93}}, "crystalline HfO₂": {"is": "hydroxylated monoclinic HfO₂(-111), with 2.3 terminal OH and 2.3 bridging OH per nm²", "note": "A terminal OH can lean over to bridge two Hf at almost no change of energy, so an adsorbate can move it. On the like face of ZrO₂ every OH is bridging.", "slab's_band_edges_from_the_vacuum_eV": {"r²SCAN+rVV10": {"highest_filled": -7.01, "lowest_empty": -2.15}, "HSE06-D3(BJ)": {"highest_filled": -7.74, "lowest_empty": -1.76}}}}, "precursor_on_the_clean_surfaces": {"Cu(111)": {"cell": "0.88 nm², 64 atoms before the gas, 4×4 k-points and 510 eV", "whole_molecule": {"held_by": "4 bonds between its Hf and the face's Cu and 3 bonds between its Cl and the face's Cu", "shortest_distances_Å": {"its Hf to the face's Cu": 2.51, "its Cl to the face's Cu": 2.43}, "its_most_stretched_bond": "Hf–Cl, by 8%", "bader_charge_of_the_bound_molecule_e": -0.3, "binding_energy_eV": {"r²SCAN+rVV10": -1.24, "rev-vdW-DF2": -0.72, "optB88-vdW": -0.78, "spread": "0.52 eV (42%)"}, "vibrations": "calculated", "desorption": {"log10_prefactor_per_second_at_250_C": 16.5, "log10_rate_constant_per_second": {"r²SCAN+rVV10": [3.0, 5.6, 7.4], "rev-vdW-DF2": [9.2, 10.6, 11.6], "optB88-vdW": [8.5, 10.1, 11.1], "spread": [6.2, 5.0, 4.2]}}}, "fastest_reaction_by_r²SCAN+rVV10_at_250_C": {"equation": "HfCl₄ → HfCl₃* + Cl*", "doubts": ["Some of these results are doubtful; see the notes after them."], "sort": "scission of its Hf–Cl bond", "lengths_at_its_top_Å": {"Hf–Cl, parting": 2.95}, "bader_charge_of_the_gas's_atoms_at_its_end_e": -0.21, "reaction_energy_eV": {"r²SCAN+rVV10": -1.19, "rev-vdW-DF2": -0.71, "optB88-vdW": -0.77, "spread": "0.48 eV (40%)"}, "vibrations": "calculated", "log10_prefactor_per_second_at_250_C": 12.8, "notes_on_the_results": {"doubts": ["By r²SCAN+rVV10 at 250 °C its product mostly falls back, so its rate rests on the assumed further step, and would be higher if that is quicker, as when its parts move apart on the metal or one of them desorbs."]}}}, "crystalline HfO₂": {"cell": "1.31 nm², 126 atoms before the gas, 1×1 k-points and 540 eV", "whole_molecule": {"held_by": "2 bonds between its Hf and the face's O, 2 bonds between its Cl and the face's Hf and 1 hydrogen bond between its Cl and the face's H", "shortest_distances_Å": {"its Hf to the face's O": 2.08, "its Cl to the face's Hf": 2.58, "its Cl to the face's H": 2.01}, "its_most_stretched_bond": "Hf–Cl, by 11%", "bader_charge_of_the_bound_molecule_e": -0.1, "binding_energy_eV": {"r²SCAN+rVV10": -3.03, "rev-vdW-DF2": -2.48, "optB88-vdW": -2.67, "HSE06-D3(BJ)": -3.24, "ωB97M-V": -3.2, "spread": "0.76 eV (25%)"}, "vibrations": "calculated", "desorption": {"log10_prefactor_per_second_at_250_C": 17.7, "log10_rate_constant_per_second": {"r²SCAN+rVV10": [-17.1, -10.5, -6.0], "rev-vdW-DF2": [-10.5, -1.5], "optB88-vdW": [-12.8, -7.0, -3.0], "HSE06-D3(BJ)": [-19.6, -12.4, -7.6], "ωB97M-V": [-19.1, -12.0, -7.3]}}}, "fastest_reaction_by_r²SCAN+rVV10_at_250_C": {"equation": "O–H* + HfCl₄ → O–HfCl₃* + HCl", "doubts": ["Some of these results are doubtful; see the notes after them."], "sort": "exchange of its Cl with the face's O–H", "lengths_at_its_top_Å": {"O–H, parting": 2.57, "H–Cl, forming": 1.3, "Hf–O, forming": 1.88}, "reaction_energy_with_the_by_product_in_the_gas_eV": {"r²SCAN+rVV10": -1.77, "rev-vdW-DF2": -1.37, "optB88-vdW": -1.5, "HSE06-D3(BJ)": -1.95, "ωB97M-V": -1.88, "spread": "0.58 eV (33%)"}, "desorption_barrier_of_the_by_product_eV": {"r²SCAN+rVV10": 0.72, "rev-vdW-DF2": 0.61, "optB88-vdW": 0.68, "HSE06-D3(BJ)": 0.72, "ωB97M-V": 0.7, "spread": "0.11 eV (15%)"}, "vibrations": "calculated and estimated", "log10_prefactor_per_second_at_250_C": 12.4, "notes_on_the_results": {"doubts": ["Its saddle is very loose, or another motion's."]}}, "other_reactions": [{"equation": "HfCl₄ → HfCl₃* + Cl*", "r²SCAN+rVV10": {"reaction_energy_eV": -2.97}, "notes_on_the_results": {"doubts": ["At 250 °C its product mostly falls back."]}}]}}, "inhibitor_on_the_clean_surfaces": {"Cu(111)": {"cell": "0.88 nm², 64 atoms before the gas, 4×4 k-points and 510 eV", "whole_molecule": {"held_by": "1 bond between its N and the face's Cu", "shortest_distances_Å": {"its N to the face's Cu": 2.21}, "bader_charge_of_the_bound_molecule_e": 0.06, "binding_energy_eV": {"r²SCAN+rVV10": -1.18, "rev-vdW-DF2": -0.86, "optB88-vdW": -0.96, "spread": "0.32 eV (27%)"}, "vibrations": "calculated", "desorption": {"log10_prefactor_per_second_at_250_C": 17.2, "log10_rate_constant_per_second": {"r²SCAN+rVV10": [4.3, 6.8, 8.4], "rev-vdW-DF2": [8.1, 9.8, 11.0], "optB88-vdW": [6.9, 8.9, 10.2], "spread": [3.8, 3.0, 2.6]}}}, "fastest_reaction_by_r²SCAN+rVV10_at_250_C": {"equation": "aniline → NHPh* + H*, by N–H scission", "doubts": ["Some of these results are doubtful; see the notes after them."], "sort": "scission of its N–H bond", "lengths_at_its_top_Å": {"N–H, parting": 1.62}, "bader_charge_of_the_gas's_atoms_at_its_end_e": -0.78, "reaction_energy_eV": {"r²SCAN+rVV10": -0.78, "rev-vdW-DF2": -0.26, "optB88-vdW": -0.29, "spread": "0.52 eV (67%)"}, "vibrations": "calculated", "log10_prefactor_per_second_at_250_C": 12.5, "notes_on_the_results": {"doubts": ["By r²SCAN+rVV10 at 250 °C its H could return within a second, so its rate holds only if that H is carried off.", "Its reaction energy is that of a lower form of the product, to which no way was calculated."]}}, "other_reactions": [{"equation": "aniline → C₆H₆N* + H*, by C–H scission", "r²SCAN+rVV10": {"reaction_energy_eV": -0.48}}]}, "crystalline HfO₂": {"cell": "1.31 nm², 126 atoms before the gas, 1×1 k-points and 540 eV", "whole_molecule": {"held_by": "1 bond between its N and the face's Hf and 1 hydrogen bond between its H and the face's O", "shortest_distances_Å": {"its N to the face's Hf": 2.41, "its H to the face's O": 1.93}, "bader_charge_of_the_bound_molecule_e": 0.06, "binding_energy_eV": {"r²SCAN+rVV10": -1.69, "rev-vdW-DF2": -1.47, "optB88-vdW": -1.66, "HSE06-D3(BJ)": -1.76, "ωB97M-V": -1.82, "spread": "0.35 eV (21%)"}, "vibrations": "calculated", "desorption": {"log10_prefactor_per_second_at_250_C": 18.1, "log10_rate_constant_per_second": {"r²SCAN+rVV10": [-0.6, 3.0, 5.4], "rev-vdW-DF2": [2.0, 7.1], "optB88-vdW": [-0.2, 3.3, 5.7], "HSE06-D3(BJ)": [-1.4, 2.3, 4.8], "ωB97M-V": [-2.1, 1.7, 4.3]}}}, "fastest_reaction_by_r²SCAN+rVV10_at_250_C": {"equation": "OH* + aniline → NHPh* + H₂O", "doubts": ["Some of these results are doubtful; see the notes after them."], "sort": "condensation of its N–H with the face's O–H group", "lengths_at_its_top_Å": {"N–H, parting": 1.66, "H–O, forming": 1.06, "Hf–N, forming": 2.27}, "reaction_energy_with_the_by_product_in_the_gas_eV": {"r²SCAN+rVV10": 0.19, "rev-vdW-DF2": 0.25, "optB88-vdW": 0.17, "HSE06-D3(BJ)": 0.02, "ωB97M-V": 0.16, "spread": "0.23 eV (121%)"}, "desorption_barrier_of_the_by_product_eV": {"r²SCAN+rVV10": 1.19, "rev-vdW-DF2": 1.03, "optB88-vdW": 1.07, "HSE06-D3(BJ)": 1.09, "ωB97M-V": 1.12, "spread": "0.16 eV (13%)"}, "vibrations": "calculated and estimated", "log10_prefactor_per_second_at_250_C": 13.8, "notes_on_the_results": {"doubts": ["Its top has no imaginary vibration among the atoms that were moved, so it's very flat, or needs more of the face to move.", "A path with a saddle 0.26 eV lower was passed over, for its poorer product or its other stages."]}}, "other_reactions": [{"equation": "aniline → NHPh* + H*, by N–H scission", "doubts": ["Some of these results are doubtful; see the notes after them."], "r²SCAN+rVV10": {"reaction_energy_eV": -0.99}, "notes_on_the_results": {"doubts": ["At 250 °C its product mostly falls back.", "Bonds changed as its surface was relaxed, so that may differ from its description.", "Its reaction energy is that of a lower form of the product, to which no way was calculated."]}}]}}, "inhibitor_layers": {"Cu(111)": {"form": "a layer of C₆H₆N from aniline, held by N–Cu bonds (aniline → C₆H₆N* + ½ H₂)", "height_Å": 6.4, "bonds_to_the_face": {"N–Cu": {"for_each_molecule": 2.0, "mean_Å": 2.04}}, "share_of_the_face_hidden_from_above": 1.0, "widest_opening_from_above_Å": 0.1, "widest_opening_with_one_missing_Å": 1.8, "energy_of_adding_the_first_eV": {"r²SCAN+rVV10": -0.46, "rev-vdW-DF2": -0.1, "optB88-vdW": -0.18, "spread": "0.36 eV (78%)"}, "loss_by_H₂O": {"equation": "C₆H₆N* + H₂O → aniline + OH*", "doubts": ["Some of these results are doubtful; see the notes after them."], "reaction_energy_with_the_by_product_in_the_gas_eV": {"r²SCAN+rVV10": 0.24, "rev-vdW-DF2": 0.18, "optB88-vdW": 0.34, "spread": "0.16 eV (67%)"}, "the_same_with_the_product_settled_to_a_lower_form_which_the_rates_do_not_use_eV": {"r²SCAN+rVV10": 0.1, "rev-vdW-DF2": 0.03, "optB88-vdW": 0.17, "spread": "0.14 eV (140%)"}, "vibrations": "calculated", "log10_rate_per_molecule_per_second": {"r²SCAN+rVV10": [0.7, 0.9, 1.0], "rev-vdW-DF2": [-0.9, -0.4, 0.0], "optB88-vdW": [-0.5, 0.0, 0.3], "spread": [1.6, 1.3, 1.0]}, "notes_on_the_results": {"doubts": ["The layer is crowded, in that its weakest molecule gains 0.6 eV less than a lone one in r²SCAN+rVV10. Any one molecule's loss can relieve that, so a fast loss may only thin the layer."]}}, "notes_on_the_results": {"doubts": ["At 200 °C, with the inhibitor at 100 Pa and what it gives off at 0.1 Pa, this layer's free energy is about 1.2 eV a cell above that of the clean face, by r²SCAN+rVV10 and a lone molecule's thermal terms. So it would fill only with more of the inhibitor, or less of that gas."]}}, "crystalline HfO₂": {"form": "a layer of C₆H₆N from aniline, held by N–Hf bonds, in place of some of the face's OH (aniline + OH* → C₆H₆N* + H₂O)", "molecules_in_the_cell": 6, "molecules_per_nm2": 4.6, "height_Å": 4.6, "bonds_to_the_face": {"N–Hf": {"for_each_molecule": 1.5, "mean_Å": 2.23}}, "hydrogen_bonds": {"its N–H to the face's O": {"for_each_molecule": 0.5, "mean_Å": 2.3}}, "share_of_the_face_hidden_from_above": 0.99, "widest_opening_from_above_Å": 0.2, "widest_opening_with_one_missing_Å": 1.9, "energy_of_adding_the_first_eV": {"r²SCAN+rVV10": 0.13, "rev-vdW-DF2": 0.24, "optB88-vdW": 0.12, "HSE06-D3(BJ)": -0.04, "ωB97M-V": 0.02, "spread": "0.28 eV (215%)"}, "notes_on_the_results": {"doubts": ["At 200 °C, with the inhibitor at 100 Pa and what it gives off at 0.1 Pa, this layer's free energy is about 1.2 eV a cell above that of a layer of 3 molecules, by r²SCAN+rVV10 and a lone molecule's thermal terms. So it would fill only with more of the inhibitor, or less of that gas."]}}}, "precursor_on_a_full_layer": {"crystalline HfO₂": {"note": "These take the layer as given, though r²SCAN+rVV10 doesn't show it to stay at 150 °C.", "cell": "1.31 nm², with 192 atoms in the slab and its layer, 1×1 k-points and a cutoff of 540 eV", "not_searched": ["The layer leaves no site for exchange of its Cl with the face's O–H.", "The clean face's reaction HfCl₄ → HfCl₃* + Cl* wasn't searched here."], "whole_molecule": {"held_by": "no bond or hydrogen bond, going by distances", "shortest_distances_Å": {"its Hf to an inhibitor's H": 3.13}, "height_of_its_Hf_above_the_undisturbed_layer's_highest_heavy_atom_Å": 3.3, "bader_charge_of_the_bound_molecule_e": 0.0, "binding_energy_eV": {"r²SCAN+rVV10": -0.37, "rev-vdW-DF2": -0.3, "optB88-vdW": -0.46, "HSE06-D3(BJ)": -0.46, "ωB97M-V": -0.44, "spread": "0.16 eV (43%)"}, "vibrations": "estimated", "desorption": {"log10_rate_constant_per_second": {"r²SCAN+rVV10": ["at once", "at once", "at once"], "rev-vdW-DF2": ["at once", "at once", "at once"], "optB88-vdW": [12.3, "at once", "at once"], "HSE06-D3(BJ)": [12.3, "at once", "at once"], "ωB97M-V": [12.5, "at once", "at once"]}}}, "fastest_reaction_by_r²SCAN+rVV10_at_250_C": {"equation": "[C₆H₆N]* + HfCl₄ → Cl* + [C₆H₆N]HfCl₃, where the inhibitor's group is in square brackets", "doubts": ["Its way in between the inhibitors wasn't followed all the way from the gas, and may have a higher point.", "Some of these results are doubtful; see the notes after them."], "sort": "an attack at the N that anchors the inhibitor, with a ligand going to the face's Hf", "lengths_at_its_top_Å": {"Hf–Cl, parting": 2.93, "Hf–N, forming": 2.23, "Cl–Hf, forming": 3.57}, "reaction_energy_with_the_by_product_in_the_gas_eV": {"r²SCAN+rVV10": 0.38, "rev-vdW-DF2": 0.31, "optB88-vdW": 0.49, "HSE06-D3(BJ)": 0.36, "ωB97M-V": 0.47, "spread": "0.18 eV (47%)"}, "desorption_barrier_of_the_by_product_eV": {"r²SCAN+rVV10": 0.71, "rev-vdW-DF2": 0.63, "optB88-vdW": 0.92, "HSE06-D3(BJ)": 0.85, "ωB97M-V": 0.84, "spread": "0.29 eV (41%)"}, "vibrations": "estimated", "log10_prefactor_per_second_at_250_C": 11.2, "notes_on_the_results": {"doubts": ["Its saddle wasn't followed down to the reactants and the products."]}}}}, "precursor_on_a_layer_with_one_molecule_missing": {"Cu(111)": {"note": "These take the layer as given, though r²SCAN+rVV10 doesn't show it to stay at 350 °C.", "cell": "1.48 nm², with 199 atoms in the slab and its layer, 2×2 k-points and a cutoff of 510 eV", "not_searched": ["The products of scission of its Hf–Cl bond didn't keep their bonds as DFT relaxed them."], "whole_molecule": {"held_by": "no bond or hydrogen bond, going by distances", "shortest_distances_Å": {"its Hf to an inhibitor's H": 3.23}, "height_of_its_Hf_above_the_undisturbed_layer's_highest_heavy_atom_Å": 3.1, "bader_charge_of_the_bound_molecule_e": -0.01, "binding_energy_eV": {"r²SCAN+rVV10": -0.38, "rev-vdW-DF2": -0.32, "optB88-vdW": -0.5, "spread": "0.18 eV (47%)"}, "vibrations": "estimated", "desorption": {"log10_rate_constant_per_second": {"r²SCAN+rVV10": ["at once", "at once", "at once"], "rev-vdW-DF2": ["at once", "at once", "at once"], "optB88-vdW": [11.8, 12.8, "at once"]}}}}, "crystalline HfO₂": {"note": "These take the layer as given, though r²SCAN+rVV10 doesn't show it to stay at 150 °C.", "cell": "1.31 nm², with 181 atoms in the slab and its layer, 1×1 k-points and a cutoff of 540 eV", "not_searched": ["The clean face's reaction HfCl₄ → HfCl₃* + Cl* wasn't searched here."], "whole_molecule": {"held_by": "bonding of its Hf to an inhibitor's C", "shortest_distances_Å": {"its Hf to an inhibitor's C": 2.8}, "height_of_its_Hf_above_the_undisturbed_layer's_highest_heavy_atom_Å": 1.5, "bader_charge_of_the_bound_molecule_e": -0.08, "binding_energy_eV": {"r²SCAN+rVV10": -0.68, "rev-vdW-DF2": -0.54, "optB88-vdW": -0.75, "HSE06-D3(BJ)": -0.79, "ωB97M-V": -0.76, "spread": "0.25 eV (37%)"}, "vibrations": "estimated", "desorption": {"log10_prefactor_per_second_at_250_C": 18.4, "log10_rate_constant_per_second": {"r²SCAN+rVV10": [11.4, 12.7, "at once"], "rev-vdW-DF2": ["at once", "at once", "at once"], "optB88-vdW": [10.5, 12.0, 13.0], "HSE06-D3(BJ)": [10.1, 11.7, 12.8], "ωB97M-V": [10.4, 11.9, 13.0]}}}, "other_reactions": [{"equation": "O–H* + HfCl₄ → O–HfCl₃* + HCl", "r²SCAN+rVV10": {"reaction_energy_with_the_by_product_in_the_gas_eV": -0.38}}]}}, "run_times": {"about": "Measured hours of all the calculations that this pair draws on, most of which other records share. A card is a GPU.", "programs": ["dft", "dft", "PET-MAD-S 1.6.0", "dft-python", "simple-dftd3 1.7"], "r²SCAN+rVV10": {"core_hours": 1039.66}, "rev-vdW-DF2": {"core_hours": 177.79}, "optB88-vdW": {"core_hours": 175.91}, "HSE06-D3(BJ)": {"core_hours": 247.79}, "ωB97M-V": {"core_hours": 656.58}, "searches, and other runs": {"core_hours": 801.41, "card_hours": 0.28}}}